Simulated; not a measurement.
{"material": "amorphous SiO₂/largely crystalline HfO₂ with an oxide layer of 75% Mg and 25% Ga", "family": "dipole layers between amorphous silica and largely crystalline hafnia", "design": {"dopant": "Ga", "codopant": "Mg", "share": 75}, "added_cations_1e14_per_cm2": {"Ga": 1.81, "Mg": 5.44}, "method": "Learned potentials made this structure. NEP89 quenched the two films, and PET-MAD relaxed them, and then, with every mass set to 25 u, melted the middle of the stack at 5000 K, held it at 3200 K for 4.5 ps, cooled it to 1400 K in 9 ps and then to 100 K, and relaxed it. r²SCAN at 500 eV (PAW, Γ point, dipole correction) then relaxed it for up to 12 steps, towards 0.12 eV/Å. Atoms tagged 0 stayed where the potentials put them, and those tagged 2 moved as one body. The undoped stacks' and crystalline oxides' values were calculated beforehand in the DFT code, with the same PAW files. A threshold shift is the vacuum step of a blank, which is the same stack with a layer of HfO₂, less this stack's.", "check_against_measurements": "This method missed its check: for six elements, differences between mean shifts were 0.32 V off, where 0.25 was allowed and predicting no change gives 0.44. That supports a large change's direction, and not its size. The other quantities are unchecked. No measured shift was compared for Ga.", "limits": "There is no silicon channel, gate metal or fixed charge, and the layer was put at the interface by hand. The potentials have no explicit long-range electrostatics. PET-MAD's energies favour large dipoles more than r²SCAN's do, so it probably exaggerates differences between layers. The slab's free faces can set its gap. The melt's height is fixed by an assumed volume for each oxide, which the added thickness mostly repeats.", "note": "This is one small glass. Its step scatters from glass to glass by 0.6 to 1.2 V, depending on the layer, so only the mean of many is a prediction. A state's shares are as the DFT code divides it among the atoms, and another division would give other shares.", "zero_of_the_shifts": "The blank only adds HfO₂ to HfO₂, which should shift nothing, yet its vacuum step lies 0.26 ± 0.05 V from that of the stack with no layer, for an unknown cause. So the zero of these shifts is unsure by about that much, and those from the blank were mostly more negative than the measured ones. This layer's mean shift is negative from the blank and positive from the stack with no layer, so the calculation doesn't show which way it moves a threshold.", "threshold_shift_of_all_cells_V": {"mean": -0.257, "standard_error": 0.077, "cells": 128, "mean_from_the_stack_with_no_layer": 0.007}, "r2SCAN": {"vacuum_step_hafnia_less_silica_eV": -0.166, "slab_gap_eV": 3.844, "highest_filled_state_shares": {"Si": 0.0, "O": 0.95, "Hf": 0.05, "Mg": 0.0, "Ga": 0.0}, "lowest_empty_state_shares": {"Si": 0.2, "O": 0.6, "Hf": 0.01, "Mg": 0.18, "Ga": 0.0}, "threshold_shift_V": -1.461, "largest_force_left_eV_per_angstrom": 0.065, "dopants": {"Ga": {"effective_coordination_number": 4.4, "oxygen_bond_angstrom": 1.869, "share_of_its_oxygens_on_Si": 0.38, "share_of_its_oxygens_on_Hf": 0.75}, "Mg": {"effective_coordination_number": 3.94, "oxygen_bond_angstrom": 2.011, "share_of_its_oxygens_on_Si": 0.74, "share_of_its_oxygens_on_Hf": 0.53}}, "Si_O_Si_bridges": 38, "oxygens_on_one_Si": 20, "O_O_bonds": 0}, "structure_from_the_learned_potentials": {"cell_angstrom": [10.5, 10.5, 28.0], "elements": "Si Si O O Si O O Si O Si Si Si O O O O Si Si O O O O Si O O O O O Si O Si O O O O O Si O Si O Si O O O O O O O O O Si O Si Si Si Si O Si O O O O O Si Si O O O O O O Si O O O O O O Hf O O O O O Hf O O Hf O Hf O O Hf O O O Hf Hf O Hf Hf O O Hf O O O O Hf Hf O Hf Hf Hf O O O O Hf O O O O O O O Hf O Hf Hf O O Hf O O O O Hf Hf Hf O Hf O O Mg Mg Mg O O O Ga Mg O O Mg Ga Mg O O O O", "tags": "10011110111001011101001010100101101010011100011111101000111000010011101011221221211222222111112112122221121222212121111222111111212221212121112211111111111111111", "positions_angstrom": [[4.01, 0.116, 11.394], [10.06, 7.42, 6.287], [2.42, 7.739, 7.425], [3.534, 9.098, 11.781], [2.35, 4.037, 13.931], [0.826, 3.379, 9.608], [6.112, 5.423, 9.977], [6.4, 3.985, 6.833], [1.82, 7.23, 11.178], [7.565, 6.068, 13.65], [0.746, 8.502, 11.517], [7.18, 6.887, 5.981], [9.618, 8.591, 7.339], [1.078, 8.974, 13.038], [2.889, 2.609, 8.349], [10.175, 5.36, 11.826], [8.111, 2.317, 11.612], [7.545, 4.773, 9.573], [6.654, 5.325, 5.891], [8.692, 5.918, 9.736], [2.307, 5.9, 5.63], [6.117, 7.909, 5.25], [4.955, 5.071, 11.036], [0.992, 3.598, 6.823], [3.837, 4.352, 10.062], [8.722, 7.001, 5.421], [9.788, 7.898, 11.246], [6.251, 1.048, 8.397], [8.091, 9.01, 7.704], [9.081, 6.424, 14.178], [3.432, 8.661, 8.275], [0.911, 9.635, 10.287], [6.258, 6.847, 14.195], [0.709, 1.144, 8.271], [5.265, 4.147, 12.27], [4.889, 4.062, 7.403], [9.1, 6.411, 11.251], [2.571, 5.163, 8.104], [4.986, 8.916, 5.875], [3.798, 7.88, 9.596], [1.71, 0.212, 9.337], [7.702, 6.462, 12.063], [0.806, 8.001, 5.383], [0.138, 6.085, 7.048], [6.625, 2.439, 6.252], [2.677, 0.872, 10.6], [7.845, 1.004, 10.649], [8.544, 8.311, 16.434], [8.289, 0.222, 16.654], [7.795, 3.56, 10.608], [3.418, 7.647, 11.118], [2.778, 10.134, 8.268], [7.644, 9.49, 15.757], [1.266, 2.675, 8.158], [3.678, 4.028, 8.47], [6.469, 0.862, 6.772], [4.302, 6.444, 11.658], [1.829, 9.014, 14.578], [7.613, 2.864, 17.092], [7.447, 4.266, 8.033], [7.717, 10.283, 6.716], [4.834, 8.659, 7.481], [3.55, 8.438, 5.188], [6.781, 0.246, 9.706], [1.484, 5.181, 6.878], [7.299, 7.582, 7.466], [7.628, 4.434, 13.803], [7.632, 9.451, 9.196], [5.679, 1.374, 15.091], [5.354, 0.035, 5.848], [1.968, 0.108, 15.039], [2.321, 7.546, 5.81], [4.994, 0.64, 18.519], [7.683, 4.343, 19.161], [3.56, 4.392, 22.761], [6.006, 7.886, 22.808], [5.519, 4.601, 15.408], [6.326, 6.134, 20.996], [7.442, 0.886, 21.276], [1.812, 3.801, 12.38], [3.605, 6.131, 20.8], [0.008, 0.135, 18.444], [2.4, 7.839, 19.23], [8.859, 9.634, 20.799], [7.443, 4.385, 21.282], [8.813, 7.886, 22.757], [3.559, 0.887, 22.751], [2.194, 7.883, 21.278], [6.001, 0.881, 22.801], [4.447, 6.552, 14.989], [2.406, 9.503, 17.338], [7.577, 9.622, 14.195], [8.898, 9.579, 18.525], [4.865, 6.449, 16.932], [8.807, 0.888, 22.753], [9.616, 2.474, 12.2], [5.759, 3.284, 13.978], [10.107, 6.134, 22.385], [10.109, 5.759, 16.794], [2.194, 4.385, 21.282], [4.859, 9.632, 22.38], [6.324, 2.636, 20.994], [1.079, 9.634, 20.998], [9.002, 6.117, 18.608], [7.06, 2.056, 12.82], [6.005, 4.381, 22.812], [0.99, 4.032, 14.875], [8.853, 2.639, 20.8], [4.856, 6.132, 22.388], [2.191, 0.886, 21.28], [3.604, 2.642, 20.802], [6.265, 4.477, 17.348], [7.446, 7.884, 21.282], [3.756, 2.713, 18.664], [1.075, 6.133, 20.991], [7.785, 0.905, 19.063], [3.543, 2.957, 14.222], [7.747, 7.921, 19.145], [8.942, 2.726, 18.622], [8.811, 4.392, 22.758], [3.607, 9.632, 20.796], [1.074, 2.634, 20.991], [2.476, 0.99, 19.089], [4.903, 7.943, 18.896], [2.393, 4.327, 19.04], [10.479, 2.464, 17.273], [1.396, 0.89, 17.285], [5.139, 2.721, 17.25], [10.106, 9.633, 22.387], [3.693, 6.214, 18.659], [0.756, 7.882, 22.808], [0.75, 0.886, 22.809], [4.856, 2.634, 22.387], [4.913, 4.57, 18.857], [0.754, 4.382, 22.808], [10.204, 4.413, 18.836], [3.563, 7.885, 22.75], [3.81, 9.565, 18.792], [10.105, 2.635, 22.385], [1.05, 4.312, 17.273], [2.481, 2.63, 17.054], [6.384, 1.134, 17.116], [6.33, 9.633, 20.988], [8.853, 6.136, 20.799], [1.36, 5.019, 10.859], [0.868, 2.432, 11.384], [6.386, 7.672, 17.65], [10.218, 7.874, 18.423], [5.373, 10.448, 10.503], [6.201, 9.41, 16.591], [9.747, 7.139, 15.664], [6.36, 0.372, 13.488], [2.187, 6.191, 17.225], [3.079, 5.475, 14.102], [3.648, 1.088, 14.598], [1.376, 7.891, 17.586], [9.821, 4.272, 13.532], [3.26, 8.236, 14.633], [0.776, 8.222, 15.616], [7.498, 6.058, 17.283], [4.44, 0.731, 12.793]]}, "structure_after_r2SCAN": {"cell_angstrom": [10.5, 10.5, 28.0], "elements": "Si Si O O Si O O Si O Si Si Si O O O O Si Si O O O O Si O O O O O Si O Si O O O O O Si O Si O Si O O O O O O O O O Si O Si Si Si Si O Si O O O O O Si Si O O O O O O Si O O O O O O Hf O O O O O Hf O O Hf O Hf O O Hf O O O Hf Hf O Hf Hf O O Hf O O O O Hf Hf O Hf Hf Hf O O O O Hf O O O O O O O Hf O Hf Hf O O Hf O O O O Hf Hf Hf O Hf O O Mg Mg Mg O O O Ga Mg O O Mg Ga Mg O O O O", "tags": "10011110111001011101001010100101101010011100011111101000111000010011101011221221211222222111112112122221121222212121111222111111212221212121112211111111111111111", "positions_angstrom": [[3.928, 0.155, 11.328], [10.06, 7.42, 6.287], [2.42, 7.739, 7.425], [3.451, 9.143, 11.71], [2.234, 4.189, 13.795], [0.778, 3.398, 9.566], [6.054, 5.505, 9.879], [6.4, 3.985, 6.833], [1.73, 7.271, 11.119], [7.429, 6.218, 13.515], [0.644, 8.546, 11.41], [7.18, 6.887, 5.981], [9.618, 8.591, 7.339], [0.952, 9.122, 12.882], [2.889, 2.609, 8.349], [10.058, 5.428, 11.77], [8.038, 2.379, 11.576], [7.494, 4.832, 9.544], [6.654, 5.325, 5.891], [8.654, 5.962, 9.652], [2.307, 5.9, 5.63], [6.117, 7.909, 5.25], [4.923, 5.147, 10.972], [0.992, 3.598, 6.823], [3.84, 4.345, 10.042], [8.722, 7.001, 5.421], [9.684, 7.956, 11.148], [6.251, 1.048, 8.397], [8.091, 9.01, 7.704], [8.932, 6.675, 13.962], [3.432, 8.661, 8.275], [0.84, 9.626, 10.162], [6.118, 7.016, 14.01], [0.709, 1.144, 8.271], [5.262, 4.235, 12.196], [4.889, 4.062, 7.403], [8.997, 6.478, 11.174], [2.571, 5.163, 8.104], [4.986, 8.916, 5.875], [3.772, 7.856, 9.578], [1.677, 0.211, 9.294], [7.555, 6.512, 11.902], [0.806, 8.001, 5.383], [0.138, 6.085, 7.048], [6.625, 2.439, 6.252], [2.6, 0.89, 10.544], [7.799, 1.043, 10.635], [8.384, 8.552, 16.25], [8.101, 0.464, 16.411], [7.722, 3.623, 10.578], [3.333, 7.678, 11.091], [2.778, 10.134, 8.268], [7.469, 9.706, 15.558], [1.266, 2.675, 8.158], [3.678, 4.028, 8.47], [6.469, 0.862, 6.772], [4.234, 6.487, 11.626], [1.679, 9.206, 14.415], [7.415, 3.085, 16.843], [7.447, 4.266, 8.033], [7.717, 10.283, 6.716], [4.834, 8.659, 7.481], [3.55, 8.438, 5.188], [6.754, 0.244, 9.711], [1.484, 5.181, 6.878], [7.299, 7.582, 7.466], [7.539, 4.596, 13.768], [7.616, 9.457, 9.192], [5.517, 1.522, 14.946], [5.354, 0.035, 5.848], [1.785, 0.308, 14.813], [2.321, 7.546, 5.81], [4.715, 0.861, 18.297], [7.438, 4.554, 18.906], [3.286, 4.614, 22.506], [5.732, 8.108, 22.554], [5.33, 4.829, 15.228], [6.051, 6.356, 20.742], [7.168, 1.108, 21.022], [1.739, 3.882, 12.252], [3.33, 6.353, 20.546], [-0.286, 0.449, 18.246], [2.152, 8.06, 18.98], [8.585, 9.856, 20.545], [7.169, 4.607, 21.028], [8.539, 8.108, 22.503], [3.285, 1.109, 22.497], [1.92, 8.105, 21.024], [5.726, 1.104, 22.547], [4.297, 6.723, 14.784], [2.133, 9.737, 17.114], [7.4, 9.748, 13.993], [8.675, 9.786, 18.302], [4.639, 6.682, 16.721], [8.533, 1.11, 22.498], [9.534, 2.548, 12.162], [5.665, 3.418, 13.929], [9.833, 6.356, 22.131], [9.891, 5.976, 16.565], [1.92, 4.607, 21.028], [4.585, 9.854, 22.125], [6.05, 2.858, 20.74], [0.805, 9.857, 20.744], [8.765, 6.341, 18.369], [6.966, 2.173, 12.759], [5.73, 4.603, 22.557], [0.857, 4.189, 14.718], [8.579, 2.861, 20.546], [4.582, 6.355, 22.133], [1.916, 1.108, 21.026], [3.33, 2.864, 20.547], [6.066, 4.689, 17.18], [7.171, 8.106, 21.027], [3.528, 2.916, 18.423], [0.801, 6.356, 20.737], [7.493, 1.13, 18.806], [3.442, 3.136, 14.102], [7.5, 8.141, 18.9], [8.734, 2.93, 18.37], [8.537, 4.614, 22.503], [3.333, 9.854, 20.541], [0.8, 2.857, 20.736], [2.207, 1.213, 18.852], [4.654, 8.167, 18.674], [2.144, 4.534, 18.784], [10.257, 2.705, 17.012], [1.145, 1.122, 17.075], [4.958, 2.93, 17.051], [9.832, 9.855, 22.133], [3.451, 6.429, 18.423], [0.482, 8.104, 22.553], [0.476, 1.108, 22.555], [4.582, 2.856, 22.132], [4.659, 4.79, 18.632], [0.48, 4.604, 22.554], [9.954, 4.625, 18.599], [3.289, 8.107, 22.496], [3.556, 9.776, 18.557], [9.831, 2.857, 22.13], [0.832, 4.53, 17.049], [2.281, 2.812, 16.81], [6.194, 1.332, 16.974], [6.056, 9.855, 20.734], [8.579, 6.358, 20.545], [1.215, 5.079, 10.788], [0.785, 2.479, 11.354], [6.141, 7.895, 17.433], [9.997, 8.102, 18.216], [5.329, 10.464, 10.486], [6.032, 9.636, 16.408], [9.554, 7.376, 15.461], [6.183, 0.505, 13.346], [1.957, 6.404, 16.99], [2.897, 5.657, 13.927], [3.495, 1.267, 14.483], [1.145, 8.1, 17.356], [9.671, 4.37, 13.474], [3.106, 8.43, 14.474], [0.594, 8.431, 15.416], [7.272, 6.294, 17.041], [4.292, 0.833, 12.704]]}, "run_times": ["melt and quench of 2 cells with the learned potential PET-MAD, 64 runs (161 atoms): 2,047 to 5,762 s each on 4 vCPUs (AMD EPYC, Intel Xeon).", "r²SCAN relaxation, 128 runs (161 atoms): 95 to 1,109 s each on 16 vCPUs (AMD EPYC, Intel Xeon).", "HSE06 single point, 4 runs (161 atoms): 437 to 727 s each on 16 vCPUs (AMD EPYC, Intel Xeon)."]}